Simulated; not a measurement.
{"molecule": "Nb(O)HEt2", "what": "How diethylhydridooxoniobium ionises, takes up an electron and breaks into ions, in the gas", "formula": "C4H11NbO", "ligands": {"Et": "ethyl"}, "about": "Each species is calculated as one molecule in vacuum, in its lowest form found. Molecules are chosen to fill series, and some have never been made.", "note": "Nb(O)HEt2 has 2 further Nb–C contacts at a bonding distance (2.51 Å) and 2 further Nb–H contacts at a bonding distance (2.10 Å).", "method": {"program": "PySCF 2.15.1, with density fitting. Our own code converges most of its orbitals, by direct minimisation, moves the atoms, and does some of its sums in a faster order.", "structures": "Relaxed in ωB97X-D3(BJ) and def2-TZVP (def2-SVP on C and H past 12 atoms), with core potentials beyond Kr, and with diffuse s and p functions for an anion. Differences of its forces gave the harmonic vibrations. Hirshfeld's charges and spins rest on spherical, spin-restricted Hartree–Fock atoms in their ground configurations, with fractional fillings.", "search": "A neutral's shapes, conformers and spins were searched with the learned potential OrbMol-v2, and then with DFT. Each ion was relaxed in its likely spins, first in def2-SVP, from the neutral's structure, from forms that the potential proposed and, with up to 8 atoms, from stretched and bent ones. It's the lowest form that any start reached, even if its bonds changed. Other isomers weren't searched for, and may lie lower. For Nb(O)HEt2⁻ and Nb(O)Et2⁻, a low form with other bonds that the search had passed over was then tried in ωB97M-V. Whatever its spin, such a further form is given only if, with the shared terms, it's over 0.05 eV below the first in ωB97M-V, and below it in another functional too.", "energies": "Differences of single points on those structures, with all electrons and scalar relativity (X2C), in x2c-TZVPPall with diffuse s, p and d functions (on H, x2c-TZVPall with a diffuse s). Each electronic state is the lowest found in ωB97X-D3(BJ), and the other methods start from it. Open shells are unrestricted, and so is a singlet where that was found to lower it. The main method is ωB97M-V, whose VV10 term is added after convergence, and B2GP-PLYP is a double hybrid. Each species has the spin that is lowest in ωB97M-V, unless all three other functionals put another lower. PBE0, and r²SCAN more so, tend to spread a hole or an extra electron too widely, which makes such ions too stable. An anion counts only if it holds its electron, in ωB97M-V and at its own structure, since the energy of one that doesn't depends on the basis.", "CCSD(T)": "On BHandHLYP's determinant of the same state, in x2c-QZVPPall with diffuse s to f functions (on H, x2c-TZVPPall with diffuse s and p). The empty orbitals are cut to the natural ones with fillings over about 10⁻⁴, and MP2 adds the rest. The valence is correlated, with the outer core of groups 1 to 12 and the filled d shell of groups 13 and 14. It isn't extrapolated to a complete basis.", "shared_terms": "Every method's value includes the same spin–orbit shift, from two-component X2C with Boettger's screening, in a split-valence basis, with 30% exact and 70% non-collinear Slater exchange, whose spin part is scaled where a transition metal's spin would otherwise change. In tests that scaling itself lowered a state by up to 0.14 eV (2% of an ionisation energy), and which states had it isn't recorded. The shift can also miss much of a degenerate level's lowering, which matters most in small radicals of heavy metals. Adiabatic values and thresholds are for 0 K, with the same unscaled zero-point energies. Vertical ones have none. An affinity is positive where the anion lies below the neutral.", "neutrals_whose_search_was_refined_in_PBE0-D3(BJ)_in_dft": ["Nb(O)HEt2", "Nb(O)Et2", "C2H5"]}, "checks_against_measurements": ["On 24 measured vertical ionisation energies of transition metals' compounds (d⁰ and d¹⁰ halides and oxides, metallocenes and two carbonyls), ωB97M-V is off by a mean of 0.22 eV (2.3%), which passes the limit of 5% that was set beforehand, as do its trends. It had no case like this one, so this counts as unchecked.", "On 23 measured adiabatic ionisation energies of transition metals' compounds (small oxides, carbonyls, Cp compounds and three monofluorides), ωB97M-V is off by a mean of 0.22 eV (2.9%), which passes the limit of 5% that was set beforehand, as do its trends. It had no case like this one, so this counts as unchecked.", "On 36 measured adiabatic electron affinities of transition metals' compounds (mostly oxides and carbonyls, with only two halides), ωB97M-V is off by a mean of 0.20 eV (9.8%), which passes the limit of 12% that was set beforehand, as do its trends. It had no case like this one, so this counts as unchecked.", "On 14 measured vertical detachment energies (two thirds of them of metal halides' closed-shell anions), ωB97M-V is off by a mean of 0.13 eV (2.7%), but that is too few to judge. It gave no value for 1 more. Its mean signed error is -2.0%, and its largest is 0.22 eV. Its differences between related molecules are 17% off, and 5 of the 5 that are clearly not zero have the right sign. The other methods' mean errors are PBE0-D3(BJ) 11.1% on 14, r²SCAN-D4 15.0% on 14, B2GP-PLYP-D3(BJ) 5.4% on 14, CCSD(T) 1.2% on 14.", "On 16 measured thresholds of dissociative ionisation (of halomethanes, three hydrides and three carbonyls), ωB97M-V is off by a mean of 0.25 eV (2.1%), which passes the limit of 3% that was set beforehand, as do its trends. It had no case like this one, so this counts as unchecked.", "Vertical affinities and the other thresholds have no check of their own."], "check_of_the_search": "120 of these molecules, of up to 25 atoms, were drawn at random and calculated again from other starts, with twice the search. Of 63 main-group ones, 59 kept their ionisation energies and adiabatic affinity within 0.05 eV (about 0.5% of an ionisation energy), and in 1 a value changed by over 0.2 eV or only one search found the ion. Of 57 with a transition metal, 54 kept their ionisation energies and adiabatic affinity within 0.05 eV (about 0.5% of an ionisation energy), and in none a value changed by over 0.2 eV or only one search found the ion.", "check_in_a_second_code": "Psi4 1.11 repeated ωB97M-V's single points for 56 small molecules drawn at random, from its own first guess and with no search for the electronic state. Of 99 adiabatic ionisation energies and affinities, 88 agree within 0.02 eV (about 0.2% of an ionisation energy, or 1% of an affinity), and 9 differ by over 0.1 eV. In 8 of those Psi4's total energies are the higher, as they would be if it stopped in a higher state. The median difference is 0.3 meV. ", "doubts": ["Some of these results are doubtful; see the notes after them."], "ionisation": {"vertical_ionisation_energy": {"eV": {"ωB97M-V": 8.94, "PBE0-D3(BJ)": 8.68, "r²SCAN-D4": 8.49, "B2GP-PLYP-D3(BJ)": 8.8, "CCSD(T)": 8.88}, "agreement": "They agree on its sign, and span 0.45 eV (5% of ωB97M-V's).", "of_which_eV": {"spin–orbit": 0.0}}, "adiabatic_ionisation_energy": {"the_ion_is": "rearranged", "eV": {"ωB97M-V": 7.06, "PBE0-D3(BJ)": 7.01, "r²SCAN-D4": 7.05, "B2GP-PLYP-D3(BJ)": 7.06, "CCSD(T)": 7.14}, "agreement": "They agree on its sign, and span 0.13 eV (2% of ωB97M-V's).", "of_which_eV": {"zero-point": 0.12, "spin–orbit": 0.0}}, "the_ion's_relaxation_from_the_neutral's_structure_in_ωB97M-V_eV": -2.0, "the_orbital_that_is_emptied_in_ωB97M-V": {"percent_on": {"C 2p": 71, "H 1s": 12, "Nb 4d": 6, "O 2p": 4}, "rms_radius_Å": 2.0, "without_that_electron_it_is_a": "doublet"}, "notes": ["Nb(O)HEt2⁺ has 1 new C–H contact at a bonding distance (1.13 Å).", "A spectrum is unlikely to show the adiabatic value, since that form is so unlike the neutral, and a barrier may lie between them.", "In the search's def2-SVP, the lowest form with the neutral's bonds is a doublet 1.5 eV higher, which may not be a minimum."]}, "attachment": {"adiabatic_electron_affinity": {"the_ion_is": "rearranged", "eV": {"ωB97M-V": 0.83, "PBE0-D3(BJ)": 0.7, "r²SCAN-D4": 0.66, "B2GP-PLYP-D3(BJ)": 0.63, "CCSD(T)": 0.73}, "agreement": "They agree on its sign, and span 0.20 eV (24% of ωB97M-V's).", "of_which_eV": {"zero-point": 0.12, "spin–orbit": 0.0}}, "anion's_vertical_detachment_energy": {"the_ion_is": "rearranged", "eV": {"ωB97M-V": 1.27, "PBE0-D3(BJ)": 1.19, "r²SCAN-D4": 1.09, "B2GP-PLYP-D3(BJ)": 1.04, "CCSD(T)": 1.15}, "agreement": "They agree on its sign, and span 0.23 eV (18% of ωB97M-V's).", "of_which_eV": {"spin–orbit": 0.0}}, "the_extra_electron's_orbital_in_the_relaxed_anion_in_ωB97M-V": {"percent_on": {"Nb 4d": 85, "H 1s": 5}, "rms_radius_Å": 1.5, "without_that_electron_it_is_a": "singlet"}, "notes": ["At the neutral's structure, Nb(O)HEt2⁻ isn't bound in these calculations, so no vertical affinity is given.", "Nb(O)HEt2⁻ has 1 stretched or broken Nb–H bond (3.36 Å).", "A spectrum is unlikely to show the adiabatic value, since that form is so unlike the neutral, and a barrier may lie between them.", "With its dipole of 2.9 D in ωB97M-V, the neutral may hold an electron very weakly at its own structure, farther out than these bases reach."]}, "breaking": {"a_threshold_is": "The least energy that an electron has to bring, for two parts at rest in their lowest forms. An ion can appear later than that, since no barrier or rate of breaking is calculated, and attachment happens only at the molecule's resonances, which aren't calculated either. A negative threshold means that the step gives out energy. To break a bond into neutrals or an ion pair, an electron usually has to excite the molecule first, which can take several eV more than the energy given. Only the breaks that are listed were calculated, and another, such as one within a ligand or the loss of H2 or HX, may need less.", "breaks": [{"parts": [{"species": "NbHEt2", "name": "diethylhydridoniobium", "spins": {"NbHEt2": "triplet", "NbHEt2⁺": "doublet", "NbHEt2⁻": "quartet"}, "in_ωB97M-V_eV": {"adiabatic ionisation energy": 6.25, "adiabatic electron affinity, to NbHEt2⁻ (rearranged)": 0.48}, "notes": ["NbHEt2 has 2 further Nb–C contacts at a bonding distance (2.51 Å) and 2 further Nb–H contacts at a bonding distance (2.07 Å).", "NbHEt2⁻ has 1 stretched or broken Nb–H bond (3.37 Å).", "In the search's def2-SVP, the lowest form with the neutral's bonds is a doublet 0.4 eV higher, which may not be a minimum."]}, {"species": "O", "name": "oxygen atom", "spins": {"O": "triplet", "O⁺": "quartet", "O⁻": "doublet"}, "in_ωB97M-V_eV": {"adiabatic ionisation energy": 13.79, "adiabatic electron affinity": 1.47}}], "thresholds": [{"bond dissociation energy at 0 K": "Nb(O)HEt2 → NbHEt2 + O", "eV": {"ωB97M-V": 7.64, "PBE0-D3(BJ)": 7.52, "r²SCAN-D4": 7.8, "B2GP-PLYP-D3(BJ)": 8.0, "CCSD(T)": 7.95}, "agreement": "They agree on its sign, and span 0.48 eV (6% of ωB97M-V's).", "of_which_eV": {"zero-point": -0.17, "spin–orbit": 0.0}}, {"dissociative ionisation": "e⁻ + Nb(O)HEt2 → NbHEt2⁺ + O + 2 e⁻", "eV": {"ωB97M-V": 13.9, "PBE0-D3(BJ)": 13.73, "r²SCAN-D4": 14.03, "B2GP-PLYP-D3(BJ)": 14.22, "CCSD(T)": 14.25}, "agreement": "They agree on its sign, and span 0.52 eV (4% of ωB97M-V's).", "of_which_eV": {"zero-point": -0.12, "spin–orbit": 0.0}, "dissociation_energy_of_Nb(O)HEt2⁺_into_these_in_ωB97M-V_eV": 6.84}, {"dissociative ionisation": "e⁻ + Nb(O)HEt2 → NbHEt2 + O⁺ + 2 e⁻", "eV": {"ωB97M-V": 21.43, "PBE0-D3(BJ)": 21.35, "r²SCAN-D4": 21.48, "B2GP-PLYP-D3(BJ)": 21.65, "CCSD(T)": 21.45}, "agreement": "They agree on its sign, and span 0.30 eV (1% of ωB97M-V's).", "of_which_eV": {"zero-point": -0.17, "spin–orbit": 0.0}, "dissociation_energy_of_Nb(O)HEt2⁺_into_these_in_ωB97M-V_eV": 14.37}, {"dissociative attachment": "e⁻ + Nb(O)HEt2 → NbHEt2⁻ (rearranged) + O", "eV": {"ωB97M-V": 7.16, "PBE0-D3(BJ)": 7.04, "r²SCAN-D4": 7.31, "B2GP-PLYP-D3(BJ)": 7.58, "CCSD(T)": 7.44}, "agreement": "They agree on its sign, and span 0.54 eV (8% of ωB97M-V's).", "of_which_eV": {"zero-point": -0.24, "spin–orbit": 0.0}, "dissociation_energy_of_Nb(O)HEt2⁻_into_these_in_ωB97M-V_eV": 7.98}, {"dissociative attachment": "e⁻ + Nb(O)HEt2 → NbHEt2 + O⁻", "eV": {"ωB97M-V": 6.17, "PBE0-D3(BJ)": 6.15, "r²SCAN-D4": 6.31, "B2GP-PLYP-D3(BJ)": 6.63, "CCSD(T)": 6.55}, "agreement": "They agree on its sign, and span 0.48 eV (8% of ωB97M-V's).", "of_which_eV": {"zero-point": -0.17, "spin–orbit": 0.0}, "dissociation_energy_of_Nb(O)HEt2⁻_into_these_in_ωB97M-V_eV": 7.0}, {"ion pair": "e⁻ + Nb(O)HEt2 → NbHEt2⁺ + O⁻ + e⁻", "eV": {"ωB97M-V": 12.43, "PBE0-D3(BJ)": 12.37, "r²SCAN-D4": 12.54, "B2GP-PLYP-D3(BJ)": 12.84, "CCSD(T)": 12.86}, "agreement": "They agree on its sign, and span 0.49 eV (4% of ωB97M-V's).", "of_which_eV": {"zero-point": -0.12, "spin–orbit": 0.0}}]}, {"parts": [{"species": "Nb(O)Et2", "name": "diethyloxoniobium", "spins": {"Nb(O)Et2": "doublet", "Nb(O)Et2⁺": "singlet", "Nb(O)Et2⁻": "singlet"}, "in_ωB97M-V_eV": {"adiabatic ionisation energy": 6.42, "adiabatic electron affinity, to Nb(O)Et2⁻ (rearranged)": 0.69}, "notes": ["Nb(O)Et2 has 2 further Nb–H contacts at a bonding distance (2.11 Å).", "Nb(O)Et2⁻ has 2 stretched or broken Nb–H bonds (3.33 Å).", "In the search's def2-SVP, the lowest form with the neutral's bonds is a singlet 0.3 eV higher, which may not be a minimum."]}, {"species": "H", "name": "hydrogen atom", "spins": {"H": "doublet", "H⁺": "singlet", "H⁻": "singlet"}, "in_ωB97M-V_eV": {"adiabatic ionisation energy": 13.45, "adiabatic electron affinity": 0.76}}], "thresholds": [{"bond dissociation energy at 0 K": "Nb(O)HEt2 → Nb(O)Et2 + H", "eV": {"ωB97M-V": 3.02, "PBE0-D3(BJ)": 2.91, "r²SCAN-D4": 2.97, "B2GP-PLYP-D3(BJ)": 3.02, "CCSD(T)": 3.08}, "agreement": "They agree on its sign, and span 0.17 eV (6% of ωB97M-V's).", "of_which_eV": {"zero-point": -0.24, "spin–orbit": 0.0}}, {"dissociative ionisation": "e⁻ + Nb(O)HEt2 → Nb(O)Et2⁺ + H + 2 e⁻", "eV": {"ωB97M-V": 9.44, "PBE0-D3(BJ)": 9.3, "r²SCAN-D4": 9.33, "B2GP-PLYP-D3(BJ)": 9.34, "CCSD(T)": 9.5}, "agreement": "They agree on its sign, and span 0.20 eV (2% of ωB97M-V's).", "of_which_eV": {"zero-point": -0.2, "spin–orbit": 0.0}, "dissociation_energy_of_Nb(O)HEt2⁺_into_these_in_ωB97M-V_eV": 2.38}, {"dissociative ionisation": "e⁻ + Nb(O)HEt2 → Nb(O)Et2 + H⁺ + 2 e⁻", "eV": {"ωB97M-V": 16.47, "PBE0-D3(BJ)": 16.55, "r²SCAN-D4": 16.57, "B2GP-PLYP-D3(BJ)": 16.6, "CCSD(T)": 16.68}, "agreement": "They agree on its sign, and span 0.21 eV (1% of ωB97M-V's).", "of_which_eV": {"zero-point": -0.24, "spin–orbit": 0.0}, "dissociation_energy_of_Nb(O)HEt2⁺_into_these_in_ωB97M-V_eV": 9.41}, {"dissociative attachment": "e⁻ + Nb(O)HEt2 → Nb(O)Et2⁻ (rearranged) + H", "eV": {"ωB97M-V": 2.32, "PBE0-D3(BJ)": 2.38, "r²SCAN-D4": 2.44, "B2GP-PLYP-D3(BJ)": 2.31, "CCSD(T)": 2.23}, "agreement": "They agree on its sign, and span 0.21 eV (9% of ωB97M-V's).", "of_which_eV": {"zero-point": -0.3, "spin–orbit": 0.0}, "dissociation_energy_of_Nb(O)HEt2⁻_into_these_in_ωB97M-V_eV": 3.15}, {"dissociative attachment": "e⁻ + Nb(O)HEt2 → Nb(O)Et2 + H⁻", "eV": {"ωB97M-V": 2.25, "PBE0-D3(BJ)": 2.33, "r²SCAN-D4": 2.29, "B2GP-PLYP-D3(BJ)": 2.51, "CCSD(T)": 2.36}, "agreement": "They agree on its sign, and span 0.26 eV (12% of ωB97M-V's).", "of_which_eV": {"zero-point": -0.24, "spin–orbit": 0.0}, "dissociation_energy_of_Nb(O)HEt2⁻_into_these_in_ωB97M-V_eV": 3.08}, {"ion pair": "e⁻ + Nb(O)HEt2 → Nb(O)Et2⁺ + H⁻ + e⁻", "eV": {"ωB97M-V": 8.68, "PBE0-D3(BJ)": 8.72, "r²SCAN-D4": 8.66, "B2GP-PLYP-D3(BJ)": 8.83, "CCSD(T)": 8.78}, "agreement": "They agree on its sign, and span 0.17 eV (2% of ωB97M-V's).", "of_which_eV": {"zero-point": -0.2, "spin–orbit": 0.0}}]}, {"parts": [{"species": "Nb(O)HEt", "name": "ethylhydridooxoniobium", "spins": {"Nb(O)HEt": "doublet", "Nb(O)HEt⁺": "singlet", "Nb(O)HEt⁻": "triplet"}, "in_ωB97M-V_eV": {"adiabatic ionisation energy": 7.16, "adiabatic electron affinity, to Nb(O)HEt⁻ (rearranged)": 1.05}, "notes": ["Nb(O)HEt has 1 further Nb–C contact at a bonding distance (2.51 Å) and 1 further Nb–H contact at a bonding distance (2.08 Å).", "Nb(O)HEt⁻ has 1 stretched or broken Nb–H bond (3.43 Å).", "In the search's def2-SVP, the lowest form with the neutral's bonds is a singlet 0.2 eV higher, which may not be a minimum."]}, {"species": "C2H5", "name": "ethyl radical", "spins": {"C2H5": "doublet", "C2H5⁺": "singlet", "C2H5⁻": "singlet"}, "in_ωB97M-V_eV": {"adiabatic ionisation energy": 7.99, "adiabatic electron affinity": -0.24}}], "thresholds": [{"bond dissociation energy at 0 K": "Nb(O)HEt2 → Nb(O)HEt + C2H5", "eV": {"ωB97M-V": 2.8, "PBE0-D3(BJ)": 2.76, "r²SCAN-D4": 2.66, "B2GP-PLYP-D3(BJ)": 2.86, "CCSD(T)": 2.9}, "agreement": "They agree on its sign, and span 0.24 eV (9% of ωB97M-V's).", "of_which_eV": {"zero-point": -0.18, "spin–orbit": 0.0}}, {"dissociative ionisation": "e⁻ + Nb(O)HEt2 → Nb(O)HEt⁺ + C2H5 + 2 e⁻", "eV": {"ωB97M-V": 9.96, "PBE0-D3(BJ)": 9.85, "r²SCAN-D4": 9.74, "B2GP-PLYP-D3(BJ)": 9.89, "CCSD(T)": 10.0}, "agreement": "They agree on its sign, and span 0.26 eV (3% of ωB97M-V's).", "of_which_eV": {"zero-point": -0.11, "spin–orbit": 0.0}, "dissociation_energy_of_Nb(O)HEt2⁺_into_these_in_ωB97M-V_eV": 2.91}, {"dissociative ionisation": "e⁻ + Nb(O)HEt2 → Nb(O)HEt + C2H5⁺ + 2 e⁻", "eV": {"ωB97M-V": 10.8, "PBE0-D3(BJ)": 10.92, "r²SCAN-D4": 10.94, "B2GP-PLYP-D3(BJ)": 10.95, "CCSD(T)": 10.99}, "agreement": "They agree on its sign, and span 0.19 eV (2% of ωB97M-V's).", "of_which_eV": {"zero-point": -0.15, "spin–orbit": 0.0}, "dissociation_energy_of_Nb(O)HEt2⁺_into_these_in_ωB97M-V_eV": 3.74}, {"dissociative attachment": "e⁻ + Nb(O)HEt2 → Nb(O)HEt⁻ (rearranged) + C2H5", "eV": {"ωB97M-V": 1.76, "PBE0-D3(BJ)": 1.75, "r²SCAN-D4": 1.72, "B2GP-PLYP-D3(BJ)": 1.95, "CCSD(T)": 1.9}, "agreement": "They agree on its sign, and span 0.23 eV (13% of ωB97M-V's).", "of_which_eV": {"zero-point": -0.26, "spin–orbit": 0.0}, "dissociation_energy_of_Nb(O)HEt2⁻_into_these_in_ωB97M-V_eV": 2.58}, {"dissociative attachment": "e⁻ + Nb(O)HEt2 → Nb(O)HEt + C2H5⁻", "eV": {"ωB97M-V": 3.05, "PBE0-D3(BJ)": 3.15, "r²SCAN-D4": 3.1, "B2GP-PLYP-D3(BJ)": 3.2, "CCSD(T)": 3.13}, "agreement": "They agree on its sign, and span 0.15 eV (5% of ωB97M-V's).", "of_which_eV": {"zero-point": -0.22, "spin–orbit": 0.0}, "dissociation_energy_of_Nb(O)HEt2⁻_into_these_in_ωB97M-V_eV": 3.88}, {"ion pair": "e⁻ + Nb(O)HEt2 → Nb(O)HEt⁻ (rearranged) + C2H5⁺ + e⁻", "eV": {"ωB97M-V": 9.75, "PBE0-D3(BJ)": 9.92, "r²SCAN-D4": 10.01, "B2GP-PLYP-D3(BJ)": 10.04, "CCSD(T)": 9.99}, "agreement": "They agree on its sign, and span 0.29 eV (3% of ωB97M-V's).", "of_which_eV": {"zero-point": -0.22, "spin–orbit": 0.0}}]}], "notes": ["In ωB97M-V the lowest dissociative ionisation here is e⁻ + Nb(O)HEt2 → Nb(O)Et2⁺ + H + 2 e⁻, at 9.44 eV. It's the lowest in the other methods too.", "In ωB97M-V the lowest dissociative attachment here is e⁻ + Nb(O)HEt2 → Nb(O)HEt⁻ (rearranged) + C2H5, at 1.76 eV. It's the lowest in the other methods too.", "Of the thresholds given, the lowest whose ion keeps its own bonds is e⁻ + Nb(O)HEt2 → Nb(O)Et2 + H⁻, at 2.25 eV."]}, "structures": [{"species": "Nb(O)HEt2", "spin": "singlet", "in_ωB97X-D3(BJ)": {"parts": [{"part": "Nb", "count": 1, "Hirshfeld_charge_e": 0.71}, {"part": "O", "count": 1, "distances_Å": {"Nb–O": 1.684}, "Hirshfeld_charge_e": -0.4}, {"part": "H", "count": 1, "distances_Å": {"Nb–H": 1.806}, "Hirshfeld_charge_e": -0.18}, {"part": "Et", "count": 2, "distances_Å": {"Nb–C": 2.153}, "Hirshfeld_charge_e": -0.06}], "angles_degrees": {"C–Nb–C": [93], "C–Nb–H": [120], "C–Nb–O": [107], "H–Nb–O": [108]}, "zero_point_energy_eV": 3.783, "atoms_Å": "Nb 0.000 0.000 0.000; O 1.515 -0.385 0.628; H -0.027 1.765 -0.385; C 0.284 -0.468 -2.453; C -0.427 -1.447 -1.536; H -0.302 -0.153 -3.329; H 1.280 -0.803 -2.772; H 0.492 0.554 -1.969; H -1.492 -1.577 -1.771; H 0.067 -2.421 -1.444; C -1.342 0.492 2.067; C -1.462 -0.836 1.341; H -0.803 0.428 3.022; H -0.750 1.287 1.485; H -2.293 1.023 2.211; H -2.453 -1.008 0.901; H -1.147 -1.704 1.932"}}, {"species": "Nb(O)HEt2⁺", "spin": "doublet", "⟨S²⟩_in_ωB97M-V": 0.75, "starts_relaxed": {"by the learned potential": 30, "by DFT": 4}, "in_ωB97X-D3(BJ)": {"parts": [{"part": "Nb", "count": 1, "Hirshfeld_charge_e": 0.81, "Hirshfeld_spin": 0.86}, {"part": "O", "count": 1, "distances_Å": {"Nb–O": 1.659}, "Hirshfeld_charge_e": -0.32, "Hirshfeld_spin": -0.02}, {"part": "H", "count": 1, "distances_Å": {"Nb–H": 2.114}, "Hirshfeld_charge_e": 0.07, "Hirshfeld_spin": 0.01}, {"part": "Et", "count": 1, "distances_Å": {"Nb–C": 2.123}, "Hirshfeld_charge_e": 0.1, "Hirshfeld_spin": 0.07}, {"part": "Et", "count": 1, "distances_Å": {"Nb–C": 2.548}, "Hirshfeld_charge_e": 0.33, "Hirshfeld_spin": 0.07}], "angles_degrees": {"C–Nb–C": [106], "C–Nb–H": [26, 91], "C–Nb–O": [108, 117], "H–Nb–O": [104]}, "zero_point_energy_eV": 3.904, "atoms_Å": "Nb 0.000 0.000 0.000; O 1.479 0.545 0.517; H -1.256 1.690 0.190; C 0.431 -1.274 -2.042; C -0.049 0.151 -2.117; H 1.471 -1.423 -2.362; H -0.224 -2.026 -2.502; H 0.474 -1.701 -0.945; H 0.668 0.852 -2.561; H -1.047 0.274 -2.564; C -1.664 0.160 1.861; C -2.063 1.237 0.841; H -2.535 -0.112 2.474; H -1.396 -0.857 1.446; H -0.869 0.486 2.553; H -2.405 2.138 1.371; H -2.869 0.908 0.169"}}, {"species": "Nb(O)HEt2⁻", "spin": "doublet", "⟨S²⟩_in_ωB97M-V": 0.75, "starts_relaxed": {"by the learned potential": 30, "by DFT": 3}, "in_ωB97X-D3(BJ)": {"parts": [{"part": "Nb", "count": 1, "Hirshfeld_charge_e": 0.5, "Hirshfeld_spin": 0.85}, {"part": "O", "count": 1, "distances_Å": {"Nb–O": 1.727}, "Hirshfeld_charge_e": -0.53, "Hirshfeld_spin": -0.01}, {"part": "H", "count": 1, "distances_Å": {"Nb–H": 1.877}, "Hirshfeld_charge_e": -0.26, "Hirshfeld_spin": 0.03}, {"part": "Et", "count": 1, "distances_Å": {"Nb–C": 2.224}, "Hirshfeld_charge_e": -0.32, "Hirshfeld_spin": 0.06}, {"part": "Et", "count": 1, "distances_Å": {"Nb–C": 2.229}, "Hirshfeld_charge_e": -0.4, "Hirshfeld_spin": 0.08}], "angles_degrees": {"C–Nb–C": [100], "C–Nb–H": [97, 118], "C–Nb–O": [105, 117], "H–Nb–O": [114]}, "zero_point_energy_eV": 3.665, "atoms_Å": "Nb 0.000 0.000 0.000; O 1.488 -0.213 0.852; H -0.445 1.789 -0.355; C 0.127 -0.631 -2.543; C -0.543 -1.541 -1.510; H -0.472 -0.419 -3.447; H 1.112 -1.005 -2.863; H 0.336 0.418 -2.154; H -1.624 -1.673 -1.697; H -0.066 -2.531 -1.448; C -1.638 0.570 2.721; C -1.585 -0.382 1.520; H -0.709 0.503 3.315; H -1.720 1.620 2.389; H -2.484 0.376 3.416; H -2.533 -0.304 0.943; H -1.545 -1.433 1.877"}}], "notes_on_the_results": {"doubts": ["ωB97M-V is 0.43 eV from CCSD(T) for e⁻ + Nb(O)HEt2 → NbHEt2⁺ + O⁻ + e⁻ (and over 0.35 eV for 2 more thresholds), so the main value is unsure.", "CCSD(T) is unsure, since its triples move it by 0.69 eV for e⁻ + Nb(O)HEt2 → NbHEt2 + O⁺ + 2 e⁻ (and over 0.6 eV for 2 more thresholds).", "The methods disagree on the spin of Nb(O)Et2⁻: the triplet is lower in PBE0-D3(BJ) and r²SCAN-D4, by up to 0.09 eV. The relaxed Nb(O)Et2⁻ is taken as the singlet in every method."]}, "run_times": ["ωB97X-D3(BJ) relaxations of a neutral species, with its vibrations, and its single points in four functionals and with spin–orbit coupling, and its ions at that structure, its Hartree–Fock orbitals and its dipole in small fields, in PySCF, 3 runs (16 to 17 atoms): 815 to 1,131 s each on 8 vCPUs (AMD EPYC).", "CCSD(T) in a quadruple-zeta basis, in PySCF, 22 runs (10 to 17 atoms): 103 to 7,965 s each on 16 vCPUs (AMD EPYC, Intel Xeon).", "search over the ions' shapes, conformers and spins, with the learned potential OrbMol-v2, 5 runs (7 to 17 atoms): 40 to 118 s each on 4 vCPUs (AMD EPYC).", "ωB97X-D3(BJ) relaxations of a cation, with its vibrations, and its single points in four functionals and with spin–orbit coupling, in PySCF, 3 runs (16 to 17 atoms): 529 to 910 s each on 8 vCPUs (AMD EPYC).", "ωB97X-D3(BJ) relaxations of an anion, with its vibrations, and its single points in four functionals and with spin–orbit coupling, in PySCF, 3 runs (16 to 17 atoms): 966 to 2,070 s each on 8 vCPUs (AMD EPYC).", "ωB97X-D3(BJ) relaxations of an anion, with its vibrations, and its single points in four functionals and with spin–orbit coupling, in PySCF, 5 runs (1 to 17 atoms): 4 to 1,109 s each on 4 vCPUs (AMD EPYC, Intel Xeon).", "search over shapes, conformers and spins, with the learned potential OrbMol-v2, 2 runs (10 to 16 atoms): 20 to 77 s each on 4 vCPUs (AMD EPYC).", "ωB97X-D3(BJ) relaxations of a neutral species, with its vibrations, and its single points in four functionals and with spin–orbit coupling, and its ions at that structure, its Hartree–Fock orbitals and its dipole in small fields, in PySCF, 4 runs (1 to 10 atoms): 6 to 1,028 s each on 4 vCPUs (AMD EPYC).", "CCSD(T) in a quadruple-zeta basis, in PySCF, 9 runs (1 to 7 atoms): 4 to 39 s each on 4 vCPUs (AMD EPYC).", "ωB97X-D3(BJ) relaxations of a cation, with its vibrations, and its single points in four functionals and with spin–orbit coupling, in PySCF, 4 runs (1 to 10 atoms): 4 to 796 s each on 4 vCPUs (AMD EPYC).", "ωB97X-D3(BJ) relaxations of an anion, with a single point in ωB97M-V, in PySCF (16 atoms): 152 s on 4 vCPUs (AMD EPYC)."]}